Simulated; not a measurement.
{"subject": "A step of wet etching: the Si–O bond of SiF₃–OSi(OSiH₃)₃, attacked in water by water, with 3 further water molecules", "context": "The cluster is a free molecule that stands for one site of SiO₂, with no lattice to hold it. The etchant is met in rinses and every aqueous bath. Clusters and etchants are crossed systematically, so this needn't be a workable etch, and one step's rate isn't a film's etch rate.", "cluster_smiles": "F[Si:1](F)(F)[O:2][Si](O[SiH3])(O[SiH3])O[SiH3]", "etchant_smiles": "[OH2:3]", "numbered_atoms": "1 is the centre, 2 leaves it, and 3 or an atom like it attacks. Protons on N, O, S and halogens are free to move, so the names are of the starting forms.", "total_charge": 0, "method": {"search": "A learned potential (OrbMol-v2), with a correction for the solvent that we fitted to DFT, searched at random for the complexes, intermediates and saddles, with protons passing directly or by way of the other molecules. It kept only paths on which the named etchant breaks the named bond, though a water may bind the centre too, and which leave the cluster's other bonds whole. So an attack by another of the molecules, on another bond or on a capping group may be faster. Most of that search ran on a quicker network that we taught to copy the potential, which then refined the lowest. All structures are closed shells, so no path by way of radicals, or of the solid's own electrons and holes, was searched.", "structures_and_vibrations": "B3LYP-D4 in PySCF, in a C-PCM continuum of water with SMD's radii (but at least 2 Å for metals), then converged the lowest candidates, followed each saddle downhill to both its ends by relaxations in short steps, and gave the vibrations, by differences of its forces. Its basis is def2-SVP on H to F, and def2-TZVP on heavier atoms without the main groups' f functions, with diffuse functions on N, chalcogens and halogens. Every structure, vibration and energy here is from DFT or beyond. ", "energies": "Final energies are single points by PySCF, in the def2-TZVPD basis with density fitting, in SMD's continuum of water at 25 °C, with SMD18's radii for Br and I and at least 2 Å for each metal. Elements past Kr have def2's scalar-relativistic core potentials, and there is no other relativity, no spin–orbit coupling and no counterpoise correction. The second continuum is C-PCM, with 1.2 times the van der Waals radii (1.32 Å for H, and at least 2.4 Å for metals) and no surface tensions. The values in a vacuum are on the same structures. There most ions with two or more negative charges don't bind their last electrons, which only the basis holds in. CCSD(T) is a composite estimate of its basis limit in a vacuum, with ωB97M-V's solvation energy added: Hartree–Fock in quadruple zeta, MP2's correlation extrapolated from triple and quadruple zeta (both by PySCF), and Psi4's DLPNO-CCSD(T) less its local MP2 in triple zeta, with its normal cut-offs, but for a tight one on pairs and looser ones on triples. The bases are jun-cc-pV(n+d)Z for H, B to F and Al to Cl, cc-pwCVnZ for the d block, and aug-cc-pwCVnZ less its highest diffuse shell for the heavier p block, with core potentials from Cu on. The d block's outer cores and the heavier p block's d shells are correlated, and other cores are frozen. On 14 small reactions of ours, the local approximation was 0.014 eV (0.6% of their mean size) from canonical CCSD(T) on average, and at most 0.04 eV (3%), and bound every complex a little too weakly.", "charges_and_bond_orders": "Charges, Wiberg's bond orders (both in intrinsic atomic orbitals) and frontier levels are ωB97M-V's in SMD. Atoms are numbered by their lines in that point's own structure, and angles are in degrees.", "free_energies": "A free energy adds to each method's energy the zero-point and thermal terms of a rigid rotor and harmonic oscillator, with Grimme's free-rotor entropy for soft modes, at 1 mol/L. Each state is the lowest arrangement that was found for it, with no symmetry number or entropy of conformers, so values are for one bond. Changes of conformer and of hydrogen bonds, the moves of protons away from an intermediate's centre or within the reactants' and products' complexes, and a metal's uptake of water are all taken to be fast.", "barriers_and_rates": "The barrier is the largest rise in free energy along the path, from the separate reactants, their complex, or any intermediate that is reached before that rise's top. B3LYP-D4, with estimated thermal terms, judges which minima off the path are so reached. But where such a minimum seemed deep enough to raise the barrier, and its way in lay within about 30 kJ/mol of that top, ωB97M-V at 25 °C settles it for all methods. Every method's barrier is along the path that is lowest by ωB97M-V, which needn't be its own lowest. Rates are Eyring's, with no tunnelling or recrossing. The continuum is that of pure water at 25 °C at every temperature, which is a rough stand-in for a hot or concentrated bath, and its own entropy is counted in the energy. Bringing molecules together costs a gas's entropy here, so a barrier from the separate reactants probably grows too fast with temperature, by roughly 15 kJ/mol in 100 K, and these rates give no reliable activation energy."}, "known_errors": "These calculations missed their check against measurements, in every method. On 31 measured rates of molecules in water, ωB97M-V's barriers are 13 kJ/mol (17%) off on average, which is over a hundredfold in rate. It orders 49 of 53 clearly different pairs of molecules' rates rightly, but its differences are about as far off as the measured ones are large. Against 19 etch rates of Si, Ge and their compounds, each taken as one site's barrier, it's 27 kJ/mol (30%) off, and orders only 16 of 21 clear pairs rightly, so it doesn't predict selectivities. Its 22 activation energies are 30 kJ/mol (51%) too low on average. No molecule tested an oxidation, fluoride's attack on Si, or any bond of Si or Ge but Si–O, and nothing tested HfO₂, ZrO₂, a low-k film or any III–V compound but AlN. For Si–O bonds, ωB97M-V's barriers are 13 kJ/mol (19%) too high on average for four methylsiloxanes with H₃O⁺ and OH⁻, but 30 (30%) too low against six etch rates of silica. In our own tests, three new searches in place of the one, with an earlier and less thorough way of following them up, moved 102 barriers by 4 kJ/mol (6%) on average, 13 of them by over 10, and by at most 26. Converging and vibrating the structures again in a triple-zeta basis on every atom moved 21 smaller cases' barriers by 1.2 kJ/mol (1.4%) on average, and by at most 4. The forces leave out the grid's response. Adding it, on a finer grid, moved 34 structures' free energies by 0.3 kJ/mol on average (0.4% of a typical barrier), and by at most 3.", "separate_reactants": {"about": "The zero of every level is the cluster alone at 1 mol/L, and the etchant together with its waters at 13.8 mol/L, which is pure water's 55.3 shared among such clusters, each in the continuum.", "cluster": {"centre": "Si2", "centre's_charge": 2.15, "centre's_neighbours": [{"atoms": "Si2–O5", "group": "O(Si), which leaves", "length_ang": 1.575, "bond_order": 0.79, "charge": -1.02, "hydrogen_bonds_accepted": 0}, {"atoms": "Si2–F1", "group": "F", "length_ang": 1.583, "bond_order": 0.67, "charge": -0.56, "hydrogen_bonds_accepted": 0, "angle_from_the_leaving_atom": 112}, {"atoms": "Si2–F3", "group": "F", "length_ang": 1.584, "bond_order": 0.66, "charge": -0.56, "hydrogen_bonds_accepted": 0, "angle_from_the_leaving_atom": 112}, {"atoms": "Si2–F4", "group": "F", "length_ang": 1.583, "bond_order": 0.67, "charge": -0.56, "hydrogen_bonds_accepted": 0, "angle_from_the_leaving_atom": 112}], "highest_filled_eV": -11.067, "lowest_empty_eV": 0.544}, "etchant_with_its_waters": {"molecules": "4 H₂O", "highest_filled_eV": -11.552}}, "mechanism": "associative: the centre takes a new group, and the bond breaks afterwards", "lowest_path_found": [{"point": "the reactants' complex", "molecules": "Si₅H₉O₄F₃ + 4 H₂O", "free_energy_at_25_C_kJ_per_mol": {"ωB97M-V": 11.4, "PBE0-D3(BJ)": 14.7, "r²SCAN-D4": 9.0, "LC-ωPBE-D3(BJ)": 14.4, "ωB97M-V in C-PCM": 16.5}, "energy_without_thermal_terms_by_ωB97M-V_kJ_per_mol": -36.9, "centre": "Si2", "centre's_charge": 2.13, "centre's_neighbours": [{"atoms": "Si2–O5", "group": "O(Si), which leaves", "length_ang": 1.579, "bond_order": 0.78, "charge": -1.01, "hydrogen_bonds_accepted": 0}, {"atoms": "Si2–F1", "group": "F", "length_ang": 1.584, "bond_order": 0.66, "charge": -0.56, "hydrogen_bonds_accepted": 0, "angle_from_the_leaving_atom": 115}, {"atoms": "Si2–F3", "group": "F", "length_ang": 1.583, "bond_order": 0.66, "charge": -0.56, "hydrogen_bonds_accepted": 0, "angle_from_the_leaving_atom": 115}, {"atoms": "Si2–F4", "group": "F", "length_ang": 1.592, "bond_order": 0.65, "charge": -0.57, "hydrogen_bonds_accepted": 0, "angle_from_the_leaving_atom": 108}], "imaginary_modes_counted_as_real_per_cm": ["6i"]}, {"point": "saddle 1", "what": "Between the two ends of its descents, Si2–O16 forms.", "unstable_mode_per_cm": "106i", "that_mode_mostly_changes": ["Si2–O16"], "free_energy_at_25_C_kJ_per_mol": {"ωB97M-V": 23.4, "PBE0-D3(BJ)": 26.8, "r²SCAN-D4": 21.3, "LC-ωPBE-D3(BJ)": 25.0, "ωB97M-V in C-PCM": 29.8}, "energy_without_thermal_terms_by_ωB97M-V_kJ_per_mol": -34.3, "centre": "Si2", "centre's_charge": 2.08, "centre's_neighbours": [{"atoms": "Si2–O5", "group": "O(Si), which leaves", "length_ang": 1.6, "bond_order": 0.75, "charge": -1.01, "hydrogen_bonds_accepted": 0}, {"atoms": "Si2–F1", "group": "F", "length_ang": 1.598, "bond_order": 0.64, "charge": -0.57, "hydrogen_bonds_accepted": 0, "angle_from_the_leaving_atom": 119}, {"atoms": "Si2–F3", "group": "F", "length_ang": 1.62, "bond_order": 0.61, "charge": -0.6, "hydrogen_bonds_accepted": 0, "angle_from_the_leaving_atom": 102}, {"atoms": "Si2–F4", "group": "F", "length_ang": 1.596, "bond_order": 0.65, "charge": -0.57, "hydrogen_bonds_accepted": 0, "angle_from_the_leaving_atom": 118}, {"atoms": "Si2–O16", "group": "OH₂", "length_ang": 2.303, "bond_order": 0.21, "charge": -0.71, "hydrogen_bonds_accepted": 1, "angle_from_the_leaving_atom": 83}]}, {"point": "intermediate 1", "what": "an adduct", "molecules": "Si₅H₁₁O₅F₃ + 3 H₂O", "free_energy_at_25_C_kJ_per_mol": {"ωB97M-V": 0.8, "PBE0-D3(BJ)": 3.8, "r²SCAN-D4": -3.2, "LC-ωPBE-D3(BJ)": 1.4, "ωB97M-V in C-PCM": 6.0}, "energy_without_thermal_terms_by_ωB97M-V_kJ_per_mol": -64.8, "centre": "Si2", "centre's_charge": 2.03, "centre's_neighbours": [{"atoms": "Si2–O5", "group": "O(Si), which leaves", "length_ang": 1.641, "bond_order": 0.68, "charge": -1.02, "hydrogen_bonds_accepted": 0}, {"atoms": "Si2–F1", "group": "F", "length_ang": 1.622, "bond_order": 0.61, "charge": -0.59, "hydrogen_bonds_accepted": 0, "angle_from_the_leaving_atom": 119}, {"atoms": "Si2–F3", "group": "F", "length_ang": 1.622, "bond_order": 0.61, "charge": -0.59, "hydrogen_bonds_accepted": 0, "angle_from_the_leaving_atom": 119}, {"atoms": "Si2–F4", "group": "F", "length_ang": 1.679, "bond_order": 0.54, "charge": -0.61, "hydrogen_bonds_accepted": 0, "angle_from_the_leaving_atom": 94}, {"atoms": "Si2–O14", "group": "OH₂", "length_ang": 1.841, "bond_order": 0.45, "charge": -0.72, "hydrogen_bonds_accepted": 0, "angle_from_the_leaving_atom": 90}]}, {"point": "saddle 2", "what": "Between the two ends of its descents, H29 moves from O14 to O13.", "unstable_mode_per_cm": "309i", "that_mode_mostly_changes": ["O13–H29", "O14–H29"], "free_energy_at_25_C_kJ_per_mol": {"ωB97M-V": 8.2, "PBE0-D3(BJ)": 7.0, "r²SCAN-D4": 0.4, "LC-ωPBE-D3(BJ)": 5.0, "ωB97M-V in C-PCM": 14.5}, "energy_without_thermal_terms_by_ωB97M-V_kJ_per_mol": -50.4, "centre": "Si2", "centre's_charge": 2.03, "centre's_neighbours": [{"atoms": "Si2–O5", "group": "O(Si), which leaves", "length_ang": 1.649, "bond_order": 0.67, "charge": -1.01, "hydrogen_bonds_accepted": 0}, {"atoms": "Si2–F1", "group": "F", "length_ang": 1.629, "bond_order": 0.6, "charge": -0.59, "hydrogen_bonds_accepted": 0, "angle_from_the_leaving_atom": 120}, {"atoms": "Si2–F3", "group": "F", "length_ang": 1.625, "bond_order": 0.61, "charge": -0.59, "hydrogen_bonds_accepted": 0, "angle_from_the_leaving_atom": 123}, {"atoms": "Si2–F4", "group": "F", "length_ang": 1.682, "bond_order": 0.54, "charge": -0.61, "hydrogen_bonds_accepted": 0, "angle_from_the_leaving_atom": 93}, {"atoms": "Si2–O14", "group": "OH₂", "length_ang": 1.811, "bond_order": 0.48, "charge": -0.76, "hydrogen_bonds_accepted": 0, "angle_from_the_leaving_atom": 87}], "other_changing_bonds": [{"atoms": "O13–H29", "length_ang": 1.274, "bond_order": 0.36}, {"atoms": "O14–H29", "length_ang": 1.15, "bond_order": 0.48}]}, {"point": "intermediate 2", "what": "an adduct", "molecules": "Si₅H₁₀O₅F₃⁻ + H₃O⁺ + 2 H₂O", "free_energy_at_25_C_kJ_per_mol": {"ωB97M-V": -5.1, "PBE0-D3(BJ)": -4.5, "r²SCAN-D4": -10.9, "LC-ωPBE-D3(BJ)": -7.0, "ωB97M-V in C-PCM": 13.8}, "energy_without_thermal_terms_by_ωB97M-V_kJ_per_mol": -75.9, "centre": "Si2", "centre's_charge": 2.0, "centre's_neighbours": [{"atoms": "Si2–O5", "group": "O(Si), which leaves", "length_ang": 1.659, "bond_order": 0.66, "charge": -1.02, "hydrogen_bonds_accepted": 0}, {"atoms": "Si2–F1", "group": "F", "length_ang": 1.634, "bond_order": 0.61, "charge": -0.59, "hydrogen_bonds_accepted": 0, "angle_from_the_leaving_atom": 119}, {"atoms": "Si2–F3", "group": "F", "length_ang": 1.706, "bond_order": 0.49, "charge": -0.61, "hydrogen_bonds_accepted": 1, "angle_from_the_leaving_atom": 91}, {"atoms": "Si2–F4", "group": "F", "length_ang": 1.715, "bond_order": 0.49, "charge": -0.62, "hydrogen_bonds_accepted": 0, "angle_from_the_leaving_atom": 92}, {"atoms": "Si2–O16", "group": "OH", "length_ang": 1.682, "bond_order": 0.67, "charge": -0.86, "hydrogen_bonds_accepted": 1, "angle_from_the_leaving_atom": 119}], "imaginary_modes_counted_as_real_per_cm": ["8i"]}, {"point": "saddle 3", "what": "Between the two ends of its descents, H30 moves from O15 to O5.", "unstable_mode_per_cm": "460i", "that_mode_mostly_changes": ["O15–H30", "O5–H30"], "free_energy_at_25_C_kJ_per_mol": {"ωB97M-V": 16.7, "PBE0-D3(BJ)": 18.1, "r²SCAN-D4": 10.0, "LC-ωPBE-D3(BJ)": 13.4, "ωB97M-V in C-PCM": 31.2}, "energy_without_thermal_terms_by_ωB97M-V_kJ_per_mol": -40.2, "centre": "Si2", "centre's_charge": 2.01, "centre's_neighbours": [{"atoms": "Si2–O5", "group": "OH(Si), which leaves", "length_ang": 1.866, "bond_order": 0.42, "charge": -0.91, "hydrogen_bonds_accepted": 0}, {"atoms": "Si2–F1", "group": "F", "length_ang": 1.63, "bond_order": 0.6, "charge": -0.6, "hydrogen_bonds_accepted": 0, "angle_from_the_leaving_atom": 86}, {"atoms": "Si2–F3", "group": "F", "length_ang": 1.67, "bond_order": 0.55, "charge": -0.63, "hydrogen_bonds_accepted": 0, "angle_from_the_leaving_atom": 174}, {"atoms": "Si2–F4", "group": "F", "length_ang": 1.641, "bond_order": 0.57, "charge": -0.58, "hydrogen_bonds_accepted": 0, "angle_from_the_leaving_atom": 86}, {"atoms": "Si2–O16", "group": "OH", "length_ang": 1.631, "bond_order": 0.78, "charge": -0.94, "hydrogen_bonds_accepted": 0, "angle_from_the_leaving_atom": 92}], "other_changing_bonds": [{"atoms": "O5–H30", "length_ang": 1.186, "bond_order": 0.42}, {"atoms": "O15–H30", "length_ang": 1.227, "bond_order": 0.4}]}, {"point": "intermediate 3", "what": "an adduct", "molecules": "Si₅H₁₁O₅F₃ + 3 H₂O", "free_energy_at_25_C_kJ_per_mol": {"ωB97M-V": 16.0, "PBE0-D3(BJ)": 17.8, "r²SCAN-D4": 10.1, "LC-ωPBE-D3(BJ)": 13.6, "ωB97M-V in C-PCM": 26.1}, "energy_without_thermal_terms_by_ωB97M-V_kJ_per_mol": -41.9, "centre": "Si2", "centre's_charge": 2.02, "centre's_neighbours": [{"atoms": "Si2–O5", "group": "OH(Si), which leaves", "length_ang": 1.908, "bond_order": 0.39, "charge": -0.88, "hydrogen_bonds_accepted": 0}, {"atoms": "Si2–F1", "group": "F", "length_ang": 1.624, "bond_order": 0.61, "charge": -0.59, "hydrogen_bonds_accepted": 0, "angle_from_the_leaving_atom": 85}, {"atoms": "Si2–F3", "group": "F", "length_ang": 1.661, "bond_order": 0.56, "charge": -0.63, "hydrogen_bonds_accepted": 0, "angle_from_the_leaving_atom": 174}, {"atoms": "Si2–F4", "group": "F", "length_ang": 1.634, "bond_order": 0.58, "charge": -0.58, "hydrogen_bonds_accepted": 0, "angle_from_the_leaving_atom": 85}, {"atoms": "Si2–O16", "group": "OH", "length_ang": 1.627, "bond_order": 0.79, "charge": -0.93, "hydrogen_bonds_accepted": 0, "angle_from_the_leaving_atom": 92}]}, {"point": "saddle 4", "what": "Between the two ends of its descents, Si2–O5 breaks.", "unstable_mode_per_cm": "125i", "that_mode_mostly_changes": ["Si2–O5"], "free_energy_at_25_C_kJ_per_mol": {"ωB97M-V": 28.6, "PBE0-D3(BJ)": 33.7, "r²SCAN-D4": 25.7, "LC-ωPBE-D3(BJ)": 31.9, "ωB97M-V in C-PCM": 35.0}, "energy_without_thermal_terms_by_ωB97M-V_kJ_per_mol": -35.6, "centre": "Si2", "centre's_charge": 2.05, "centre's_neighbours": [{"atoms": "Si2–O5", "group": "OH(Si), which leaves", "length_ang": 2.199, "bond_order": 0.24, "charge": -0.87, "hydrogen_bonds_accepted": 0}, {"atoms": "Si2–F1", "group": "F", "length_ang": 1.604, "bond_order": 0.63, "charge": -0.58, "hydrogen_bonds_accepted": 0, "angle_from_the_leaving_atom": 81}, {"atoms": "Si2–F3", "group": "F", "length_ang": 1.63, "bond_order": 0.59, "charge": -0.61, "hydrogen_bonds_accepted": 0, "angle_from_the_leaving_atom": 174}, {"atoms": "Si2–F4", "group": "F", "length_ang": 1.613, "bond_order": 0.6, "charge": -0.56, "hydrogen_bonds_accepted": 0, "angle_from_the_leaving_atom": 80}, {"atoms": "Si2–O16", "group": "OH", "length_ang": 1.603, "bond_order": 0.83, "charge": -0.92, "hydrogen_bonds_accepted": 0, "angle_from_the_leaving_atom": 87}]}, {"point": "the products' complex", "molecules": "Si₄H₁₀O₄ + SiH₂O₂F₃⁻ + H₃O⁺ + H₂O", "free_energy_at_25_C_kJ_per_mol": {"ωB97M-V": 25.2, "PBE0-D3(BJ)": 21.3, "r²SCAN-D4": 15.0, "LC-ωPBE-D3(BJ)": 22.6, "ωB97M-V in C-PCM": 42.8}, "energy_without_thermal_terms_by_ωB97M-V_kJ_per_mol": -44.0, "centre": "Si2", "centre's_charge": 2.01, "centre's_neighbours": [{"atoms": "Si2–O5", "group": "OH(Si), which leaves", "length_ang": 3.879, "bond_order": 0, "charge": -0.9, "hydrogen_bonds_accepted": 1}, {"atoms": "Si2–F1", "group": "F", "length_ang": 1.701, "bond_order": 0.51, "charge": -0.65, "hydrogen_bonds_accepted": 0}, {"atoms": "Si2–F3", "group": "F", "length_ang": 1.701, "bond_order": 0.49, "charge": -0.62, "hydrogen_bonds_accepted": 1}, {"atoms": "Si2–F4", "group": "F", "length_ang": 1.635, "bond_order": 0.6, "charge": -0.6, "hydrogen_bonds_accepted": 0}, {"atoms": "Si2–O14", "group": "OH", "length_ang": 1.687, "bond_order": 0.65, "charge": -0.85, "hydrogen_bonds_accepted": 1}, {"atoms": "Si2–O15", "group": "OH", "length_ang": 1.675, "bond_order": 0.68, "charge": -0.87, "hydrogen_bonds_accepted": 1}]}], "barrier": {"at_25_C_kJ_per_mol": {"ωB97M-V": 33.7, "PBE0-D3(BJ)": 38.2, "r²SCAN-D4": 36.5, "LC-ωPBE-D3(BJ)": 38.9, "ωB97M-V in C-PCM": 42.8}, "range_over_the_methods_kJ_per_mol": 9.1, "that_range_as_percent_of_ωB97M-V's_barrier": 27, "by_ωB97M-V_it_runs": "from intermediate 2 to saddle 4", "its_parts_by_ωB97M-V_kJ_per_mol": {"energy_in_a_vacuum": 21.1, "the_continuum": 19.1, "zero_point_energy": -5.7, "thermal_enthalpy": 1.3, "minus_T_times_entropy": -2.0}, "the_same_rise_by_the_structures'_B3LYP-D4_kJ_per_mol": 31.6}, "rates": [{"celsius": 25, "barrier_by_ωB97M-V_kJ_per_mol": 33.7, "log10_of_the_rate_per_second_in_pure_water": {"ωB97M-V": 6.9, "PBE0-D3(BJ)": 6.1, "r²SCAN-D4": 6.4, "LC-ωPBE-D3(BJ)": 6.0, "ωB97M-V in C-PCM": 5.3}}, {"celsius": 80, "barrier_by_ωB97M-V_kJ_per_mol": 39.2, "log10_of_the_rate_per_second_in_pure_water": {"ωB97M-V": 7.1, "PBE0-D3(BJ)": 6.3, "r²SCAN-D4": 7.5, "LC-ωPBE-D3(BJ)": 6.6, "ωB97M-V in C-PCM": 4.9}}, {"celsius": 160, "barrier_by_ωB97M-V_kJ_per_mol": 54.5, "log10_of_the_rate_per_second_in_pure_water": {"ωB97M-V": 6.4, "PBE0-D3(BJ)": 5.8, "r²SCAN-D4": 6.7, "LC-ωPBE-D3(BJ)": 6.0, "ωB97M-V in C-PCM": 4.5}}], "other_minima": [{"point": "intermediate 4", "what": "an adduct", "molecules": "Si₅H₁₃O₆F₃ + 2 H₂O", "free_energy_at_25_C_kJ_per_mol": {"ωB97M-V": 4.1, "PBE0-D3(BJ)": 14.1, "r²SCAN-D4": 3.2, "LC-ωPBE-D3(BJ)": 5.4, "ωB97M-V in C-PCM": 12.0}, "energy_without_thermal_terms_by_ωB97M-V_kJ_per_mol": -68.9, "centre": "Si2", "centre's_charge": 1.97, "centre's_neighbours": [{"atoms": "Si2–O5", "group": "O(Si), which leaves", "length_ang": 1.693, "bond_order": 0.58, "charge": -1.03, "hydrogen_bonds_accepted": 0}, {"atoms": "Si2–F1", "group": "F", "length_ang": 1.67, "bond_order": 0.54, "charge": -0.63, "hydrogen_bonds_accepted": 0, "angle_from_the_leaving_atom": 96}, {"atoms": "Si2–F3", "group": "F", "length_ang": 1.673, "bond_order": 0.54, "charge": -0.62, "hydrogen_bonds_accepted": 0, "angle_from_the_leaving_atom": 95}, {"atoms": "Si2–F4", "group": "F", "length_ang": 1.68, "bond_order": 0.53, "charge": -0.63, "hydrogen_bonds_accepted": 0, "angle_from_the_leaving_atom": 168}, {"atoms": "Si2–O14", "group": "OH₂", "length_ang": 1.89, "bond_order": 0.4, "charge": -0.69, "hydrogen_bonds_accepted": 0, "angle_from_the_leaving_atom": 86}, {"atoms": "Si2–O15", "group": "OH₂", "length_ang": 1.919, "bond_order": 0.38, "charge": -0.69, "hydrogen_bonds_accepted": 0, "angle_from_the_leaving_atom": 87}]}], "net_reaction": {"about": "That bond's reaction with the neutral reagent, between separate molecules in the continuum with no explicit water, each at 1 mol/L but for water, which is pure. Against eight measured equilibria, ωB97M-V's net reactions are 28 kJ/mol (109%) too favourable for the four in which HF replaces a borate's OH, and 6 (47%) off on average for the rest.", "smiles": "F[Si](F)(F)O[Si](O[SiH3])(O[SiH3])O[SiH3] + O >> O[Si](F)(F)F + O[Si](O[SiH3])(O[SiH3])O[SiH3]", "free_energy_at_25_C_kJ_per_mol": {"ωB97M-V": -4.7, "PBE0-D3(BJ)": -3.5, "r²SCAN-D4": -4.8, "LC-ωPBE-D3(BJ)": -1.3, "CCSD(T)": -3.1, "ωB97M-V in C-PCM": -4.5}, "energy_without_thermal_terms_by_ωB97M-V_kJ_per_mol": 16.9}, "other_saddles_or_held_points": {"about": "These are the structures' own B3LYP-D4 energies, with no thermal terms, above the reactants' complex. None is on the paths above.", "list": [{"between": ["intermediate 4", "intermediate 1"], "is_a_saddle": true, "energy_kJ_per_mol": -6.2, "changing_bonds_ang": ["Si–O 2.89"]}, {"between": ["intermediate 4", "an adduct"], "is_a_saddle": true, "energy_kJ_per_mol": 7.1, "changing_bonds_ang": ["O–H 1.16", "O–H 1.62", "O–H 1.26"]}, {"between": ["the products' complex", "an adduct"], "is_a_saddle": true, "energy_kJ_per_mol": 12.6, "changing_bonds_ang": ["Si–O 2.75"]}, {"between": ["an adduct", "an adduct"], "is_a_saddle": true, "energy_kJ_per_mol": 16.0, "changing_bonds_ang": ["O–H 1.30", "O–H 1.14"]}, {"between": ["intermediate 4", "an adduct"], "is_a_saddle": true, "energy_kJ_per_mol": 18.7, "changing_bonds_ang": ["O–H 1.51", "O–H 4.50", "O–H 1.04"]}]}, "starts_in_the_search": 9314, "series": ["SiF₃ bound to another Si through O, in which what changes is the group that leaves", "SiF₃–OSi(OSiH₃)₃ with each etchant"], "structures_ang": {"the separate cluster": ["F -1.234 0.571 3.240", "Si 0.135 0.261 2.510", "F 1.061 1.532 2.694", "F 0.820 -0.930 3.297", "O -0.087 -0.101 0.993", "Si -0.043 -0.088 -0.649", "O -0.627 1.321 -1.163", "Si -1.271 2.797 -0.791", "O 1.485 -0.266 -1.119", "Si 3.072 -0.450 -0.695", "O -0.945 -1.302 -1.184", "Si -1.932 -2.596 -0.898", "H -2.650 2.862 -1.323", "H -0.432 3.845 -1.413", "H -1.283 2.957 0.684", "H 3.536 -1.778 -1.153", "H 3.189 -0.346 0.780", "H 3.858 0.620 -1.348", "H -3.249 -2.328 -1.519", "H -2.084 -2.783 0.564", "H -1.317 -3.797 -1.507"], "the reactants' complex": ["F 2.786 -1.178 0.592", "Si 1.886 -1.035 1.888", "F 1.358 -2.465 2.314", "F 2.902 -0.625 3.043", "O 0.775 0.083 1.793", "Si -0.446 0.907 1.069", "O -1.820 0.089 1.236", "Si -2.577 -1.265 1.804", "O -0.111 1.131 -0.488", "Si 0.724 1.952 -1.650", "O -0.558 2.330 1.818", "Si 0.001 3.398 2.944", "O 1.845 -1.789 -2.392", "O -1.885 -1.152 -2.020", "O -0.134 -0.989 -4.123", "O 0.114 -1.983 -0.285", "H -1.608 -2.108 2.541", "H -3.148 -2.015 0.666", "H -3.662 -0.832 2.714", "H -0.074 1.922 -2.895", "H 2.031 1.290 -1.869", "H 0.937 3.352 -1.213", "H -1.082 3.669 3.917", "H 1.175 2.818 3.639", "H 0.386 4.650 2.255", "H 0.793 -1.953 -1.006", "H 2.467 -1.060 -2.247", "H -0.831 -0.981 -3.419", "H -1.234 -1.436 -1.333", "H -0.058 -0.067 -4.413", "H 1.215 -1.456 -3.079", "H -2.182 -0.277 -1.729", "H 0.015 -2.923 -0.073"], "saddle 1": ["F 0.790 -2.805 1.981", "Si 1.776 -1.578 1.709", "F 2.315 -1.378 3.224", "F 3.171 -1.945 1.026", "O 1.147 -0.140 1.398", "Si -0.104 0.782 0.900", "O -1.466 -0.084 0.999", "Si -2.408 -1.118 1.881", "O 0.149 1.231 -0.622", "Si 0.140 2.394 -1.791", "O -0.175 2.081 1.854", "Si -0.941 2.941 3.036", "O 2.427 -0.818 -2.311", "O -1.333 -1.596 -1.899", "O 0.264 -0.718 -3.966", "O 1.048 -2.062 -0.421", "H -1.812 -1.301 3.225", "H -2.478 -2.416 1.174", "H -3.760 -0.529 1.998", "H 1.437 2.347 -2.502", "H -0.050 3.724 -1.166", "H -0.966 2.117 -2.735", "H -0.010 3.114 4.174", "H -1.322 4.262 2.487", "H -2.150 2.204 3.474", "H 1.605 -1.589 -1.112", "H 2.724 0.065 -2.044", "H -0.404 -0.969 -3.282", "H -1.839 -0.883 -1.480", "H -0.055 0.112 -4.350", "H 1.707 -0.666 -2.974", "H -0.592 -1.769 -1.279", "H 1.167 -3.008 -0.605"], "intermediate 1": ["F -3.280 0.269 -0.654", "Si -1.808 0.295 -1.334", "F -1.639 0.421 -2.942", "F -1.712 1.961 -1.154", "O -0.487 0.000 -0.404", "Si 0.537 0.851 0.522", "O 1.529 -0.240 1.213", "Si 2.771 -0.279 2.320", "O 1.417 1.877 -0.364", "Si 1.472 2.936 -1.628", "O -0.249 1.645 1.690", "Si -1.328 2.838 2.061", "O 0.138 -2.706 -2.412", "O -2.024 -1.513 -1.611", "O 0.750 -2.863 0.275", "O -1.987 -2.803 0.634", "H 3.894 0.551 1.828", "H 2.287 0.242 3.619", "H 3.182 -1.693 2.446", "H 2.888 3.326 -1.812", "H 0.656 4.133 -1.321", "H 0.967 2.278 -2.855", "H -1.142 3.171 3.491", "H -2.707 2.351 1.835", "H -1.067 4.034 1.226", "H 0.765 -2.143 -2.891", "H 1.351 -3.523 0.653", "H -1.214 -1.949 -2.045", "H -2.134 -2.037 -0.745", "H 0.509 -2.797 -1.501", "H 1.067 -1.998 0.604", "H -1.011 -2.953 0.624", "H -2.389 -3.685 0.632"], "saddle 2": ["F -1.832 2.764 0.435", "Si -0.759 2.346 -0.717", "F -0.404 3.485 -1.822", "F 0.517 2.857 0.253", "O -0.186 0.803 -0.804", "Si 0.794 -0.135 0.073", "O 0.214 -0.217 1.597", "Si 0.822 -0.038 3.137", "O 0.767 -1.621 -0.595", "Si 1.838 -2.898 -0.673", "O 2.325 0.372 0.115", "Si 3.405 1.603 -0.107", "O -3.216 -0.246 -1.125", "O -2.119 1.811 -1.787", "O -2.678 -0.385 1.505", "O -1.580 -2.069 -2.199", "H 1.408 1.313 3.281", "H 1.858 -1.068 3.379", "H -0.316 -0.215 4.063", "H 2.357 -3.181 0.684", "H 2.952 -2.550 -1.583", "H 1.079 -4.053 -1.198", "H 4.739 0.978 -0.257", "H 3.405 2.493 1.075", "H 3.066 2.361 -1.331", "H -2.771 2.484 -2.037", "H -2.671 -0.974 -1.538", "H -1.841 -2.994 -2.070", "H -2.665 0.846 -1.482", "H -2.963 -1.206 1.934", "H -1.705 -0.377 1.595", "H -3.067 -0.334 -0.142", "H -0.772 -1.957 -1.658"], "intermediate 2": ["F 1.619 2.808 1.683", "Si 0.498 1.740 1.162", "F 0.382 1.145 2.756", "F 0.623 2.425 -0.405", "O 0.986 0.253 0.612", "Si 1.008 -0.432 -0.858", "O -0.398 -0.145 -1.644", "Si -1.046 0.991 -2.672", "O 1.129 -2.033 -0.668", "Si 1.151 -3.246 0.451", "O 2.247 0.097 -1.751", "Si 3.318 1.333 -1.976", "O -2.691 0.004 1.689", "O -2.466 -1.569 -0.314", "O -1.163 -0.959 3.495", "O -1.149 2.081 1.205", "H -1.903 1.916 -1.899", "H -1.875 0.254 -3.654", "H 0.032 1.727 -3.365", "H 2.504 -3.346 1.047", "H 0.158 -2.971 1.516", "H 0.811 -4.505 -0.247", "H 4.494 0.770 -2.678", "H 2.704 2.393 -2.807", "H 3.733 1.888 -0.667", "H -2.638 -0.611 0.863", "H -2.152 -0.460 2.438", "H -1.776 -1.179 -0.891", "H -3.258 -1.645 -0.869", "H -0.456 -0.296 3.336", "H -0.784 -1.808 3.216", "H -1.479 2.537 0.416", "H -2.164 0.842 1.479"], "saddle 3": ["F -0.664 1.919 2.768", "Si 0.595 0.968 2.360", "F 1.340 1.279 3.822", "F 0.502 -0.630 2.723", "O -0.378 0.545 0.826", "Si -0.537 -0.917 0.077", "O 0.914 -1.611 -0.087", "Si 2.109 -2.513 0.609", "O -1.159 -0.624 -1.381", "Si -1.019 -0.767 -3.019", "O -1.543 -1.868 0.907", "Si -2.184 -2.284 2.370", "O 2.124 1.246 -1.180", "O 0.195 2.840 -2.445", "O -1.264 2.507 -0.264", "O 1.845 1.550 1.489", "H 3.084 -1.615 1.267", "H 1.526 -3.446 1.600", "H 2.777 -3.273 -0.471", "H -1.949 -1.817 -3.493", "H 0.375 -1.128 -3.371", "H -1.374 0.534 -3.629", "H -3.430 -3.038 2.102", "H -1.233 -3.140 3.114", "H -2.495 -1.065 3.152", "H -2.203 2.390 -0.484", "H 0.517 3.746 -2.581", "H -0.215 2.583 -3.288", "H 1.451 1.727 -1.708", "H -0.832 1.494 0.277", "H -0.775 2.657 -1.126", "H 2.047 0.316 -1.442", "H 1.852 1.434 0.504"], "intermediate 3": ["F 2.948 -0.039 1.687", "Si 1.837 -1.180 1.371", "F 2.682 -2.324 2.229", "F 0.556 -1.301 2.379", "O 0.846 0.233 0.558", "Si -0.793 0.506 0.595", "O -1.103 1.578 -0.563", "Si -1.811 1.973 -2.002", "O -1.552 -0.885 0.286", "Si -2.161 -2.300 0.889", "O -1.222 1.108 2.025", "Si -0.912 1.268 3.640", "O 0.418 -1.464 -2.276", "O 1.687 0.791 -3.219", "O 2.128 1.805 -0.821", "O 1.876 -2.022 -0.021", "H -2.061 0.742 -2.787", "H -3.090 2.669 -1.731", "H -0.891 2.870 -2.735", "H -1.135 -3.360 0.777", "H -3.344 -2.656 0.074", "H -2.553 -2.114 2.305", "H 0.544 1.425 3.859", "H -1.626 2.479 4.105", "H -1.414 0.080 4.366", "H 0.523 -2.228 -2.866", "H -0.536 -1.414 -2.102", "H 1.118 1.312 -3.806", "H 1.158 -0.004 -2.972", "H 3.080 1.764 -0.637", "H 2.008 1.489 -1.767", "H 1.444 0.926 -0.039", "H 1.349 -1.726 -0.799"], "saddle 4": ["F 3.199 -0.223 1.645", "Si 2.109 -1.356 1.331", "F 2.845 -2.564 2.142", "F 0.802 -1.293 2.275", "O 1.069 0.370 0.452", "Si -0.537 0.706 0.582", "O -0.903 1.828 -0.502", "Si -1.484 2.618 -1.822", "O -1.398 -0.646 0.274", "Si -2.070 -1.972 1.022", "O -0.866 1.226 2.072", "Si -0.441 1.343 3.664", "O 1.320 -1.039 -2.488", "O -1.370 -0.773 -2.607", "O 2.406 1.250 -1.557", "O 2.044 -2.042 -0.116", "H -2.835 2.112 -2.154", "H -1.557 4.060 -1.492", "H -0.563 2.412 -2.962", "H -3.342 -2.260 0.324", "H -2.319 -1.668 2.448", "H -1.150 -3.122 0.888", "H -1.054 2.581 4.196", "H -0.958 0.170 4.403", "H 1.033 1.415 3.788", "H 1.645 -1.603 -3.206", "H 0.336 -0.977 -2.608", "H -1.850 -1.518 -2.999", "H -1.574 -0.811 -1.653", "H 2.080 0.510 -2.125", "H 2.072 2.063 -1.965", "H 1.596 0.807 -0.304", "H 1.716 -1.608 -0.950"], "the products' complex": ["F 1.315 3.589 -1.378", "Si 0.612 3.367 0.155", "F -0.103 3.172 1.686", "F 1.085 4.871 0.586", "O 0.754 -0.308 1.388", "Si 0.447 -1.342 0.172", "O 1.788 -1.907 -0.521", "Si 2.822 -3.123 -0.941", "O -0.435 -2.556 0.762", "Si -1.821 -3.073 1.496", "O -0.409 -0.547 -0.993", "Si -0.178 -0.242 -2.622", "O -2.302 1.116 0.126", "O -0.913 3.169 -0.542", "O 1.609 2.062 0.481", "O -1.512 0.977 2.511", "H 3.027 -3.073 -2.406", "H 4.109 -2.913 -0.241", "H 2.237 -4.428 -0.552", "H -1.807 -4.552 1.491", "H -1.860 -2.566 2.888", "H -2.994 -2.568 0.745", "H 1.083 0.509 -2.809", "H -0.124 -1.525 -3.359", "H -1.337 0.566 -3.056", "H -1.833 1.987 -0.151", "H -1.764 0.411 -0.319", "H 1.105 0.589 1.132", "H -0.921 3.255 -1.508", "H -1.069 1.851 2.486", "H 2.236 1.858 -0.230", "H -2.083 1.020 1.153", "H -0.763 0.358 2.370"], "intermediate 4": ["F 2.038 1.893 -1.591", "Si 1.287 1.918 -0.099", "F 2.534 1.110 0.669", "F 1.924 3.425 0.281", "O 0.345 0.536 -0.360", "Si 0.348 -1.050 -0.506", "O 1.820 -1.714 -0.620", "Si 3.358 -1.861 -0.048", "O -0.406 -1.686 0.813", "Si -0.517 -3.157 1.575", "O -0.486 -1.500 -1.825", "Si -1.606 -1.016 -2.933", "O -2.498 1.865 -0.483", "O -0.155 2.879 -0.853", "O 0.406 2.066 1.599", "O -1.744 0.566 1.829", "H 3.802 -3.243 -0.348", "H 4.251 -0.904 -0.737", "H 3.397 -1.645 1.417", "H 0.842 -3.666 1.873", "H -1.274 -2.937 2.826", "H -1.231 -4.120 0.704", "H -2.961 -1.067 -2.335", "H -1.313 0.365 -3.384", "H -1.532 -1.948 -4.081", "H -1.100 2.510 -0.719", "H -3.198 2.520 -0.336", "H -1.395 -0.322 1.599", "H -0.169 3.833 -0.674", "H -0.437 1.535 1.744", "H 0.277 2.959 1.955", "H -2.396 1.387 0.373", "H -2.212 0.472 2.674"]}, "run_times": ["search by a learned potential (OrbMol-v2) plus a model of solvation (33 atoms): 894 s on 32 vCPUs (Intel Xeon).", "convergence of saddles, with the descents to their ends, by B3LYP-D4 in C-PCM water, in PySCF, 10 runs (33 atoms): 754 to 1,887 s each on 16 vCPUs (AMD EPYC, Intel Xeon).", "relaxation of the lowest candidates by B3LYP-D4 in C-PCM water, in PySCF, 6 runs (33 atoms): 807 to 1,249 s each on 16 vCPUs (AMD EPYC, Intel Xeon).", "vibrations by B3LYP-D4 in C-PCM water, in PySCF, 10 runs (33 atoms): 1,228 to 1,806 s each on 32 vCPUs (AMD EPYC, Intel Xeon).", "def2-TZVPD single points in PySCF, in four functionals in SMD water, and in ωB97M-V also in C-PCM and a vacuum, 15 runs (33 atoms): 925 to 1,697 s each on 8 vCPUs (AMD EPYC, Intel Xeon).", "search by a learned potential (OrbMol-v2) plus a model of solvation, 3 runs (12 to 21 atoms): 181 to 287 s each on 16 vCPUs (AMD EPYC).", "relaxation of the lowest candidates by B3LYP-D4 in C-PCM water, in PySCF, 2 runs (18 to 21 atoms): 395 to 678 s each on 8 vCPUs (AMD EPYC, Intel Xeon).", "vibrations by B3LYP-D4 in C-PCM water, in PySCF, 2 runs (18 to 21 atoms): 315 to 493 s each on 16 vCPUs (AMD EPYC).", "relaxation of the lowest candidates by B3LYP-D4 in C-PCM water, in PySCF, 3 runs (3 to 12 atoms): 16 to 133 s each on 4 vCPUs (AMD EPYC).", "vibrations by B3LYP-D4 in C-PCM water, in PySCF, 3 runs (3 to 12 atoms): 7 to 235 s each on 4 vCPUs (AMD EPYC, Intel Xeon).", "search by a learned potential (OrbMol-v2) plus a model of solvation, 2 runs (3 to 6 atoms): 10 to 93 s each on 4 vCPUs (AMD EPYC).", "def2-TZVPD single points in PySCF, in four functionals in SMD water, and in ωB97M-V also in C-PCM and a vacuum, 5 runs (3 to 21 atoms): 18 to 788 s each on 4 vCPUs (AMD EPYC, Intel Xeon)."]}